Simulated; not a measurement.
{"series": "A free film of polar orthorhombic (Pca2₁) Hf0.5Zr0.5O2 with (011) faces, 8 layers of cations thick, at its crystal's own lattice, with n × (NH3 taken up) on each face of the cell", "what_changes": "the number n", "about": "These values are gathered from the members' own records, and the series may have further members that aren't given here. A pair of members is compared in the methods that have both. The methods disagree on it if two put it in opposite orders, each by more than any stated margin, and it's otherwise too close to tell if one is within that margin. Signs are counted likewise. A percentage is null where the mean size is within the margin. Agreement between methods doesn't show that they're right.", "quantities": [{"quantity": "the film's energy over the compound's usual crystal, against free NH3 at 0 K, in meV per cation", "methods_and_checks": ["Single points, in VASP unless another code is named, on r²SCAN+rVV10 structures that the learned potential PET-MAD searched, at 0 K with static nuclei. One-shot HSE06 is HSE06's energy and levels on r²SCAN+rVV10's orbitals, without self-consistency. r²SCAN+rVV10's adsorption energies of water, with no vibrations, against 10 heats measured on oxides' powders: 39% off on average (our mark is 25%), and 10 are too large in size; the changes between them are 59% off (mark 50%), and 26 of 33 go the right way. This missed our marks. r²SCAN+rVV10's adsorption energies of water and ammonia, with no vibrations, against 6 from thermal desorption off single faces of TiO2 and MgO: 24% off on average (our mark is 25%), and 5 are too large in size; the changes between them are 40% off (mark 50%), and 6 of 6 go the right way. This met our marks. r²SCAN+rVV10's surface energies with water, against 7 measured on powders: 62% off on average (our mark is 25%), and 0 are too large in size; the changes between them are 92% off (mark 50%), and 13 of 17 go the right way. This missed our marks. A search with twice the effort, from another seed, found a lower form, by over 0.02 J/m², in 3 of 34 films with an ending or moved ions that keep their phase. The largest gain was 0.09 J/m², or 8% of their mean surface energy. The records give the forms so found, but a film with no such start may have missed as much."], "members": [{"member": "n = 1", "note": "A film that we count as having left this phase is 0.28 J/m² lower in r²SCAN+rVV10. Its faces have over 11 μC/cm² of uncancelled charge. Any faces with which it leaves its phase are passed over, so its faces needn't be those that it has at other thicknesses. The bare film that its change counts from is only metastable, 0.35 J/m² over one that has left the phase, in r²SCAN+rVV10.", "r²SCAN+rVV10": 456.7, "r²SCAN": 416.8, "PBEsol": 388.8, "LDA": 400.1, "one-shot HSE06": 399.0}, {"member": "n = 3", "note": "A film that we count as having left this phase is 0.04 J/m² lower in r²SCAN+rVV10. Its faces have over 11 μC/cm² of uncancelled charge. The bare film that its change counts from is only metastable, 0.35 J/m² over one that has left the phase, in r²SCAN+rVV10. Some of its molecules are on no cation, and its levels depend on how those are turned, so they aren't compared.", "r²SCAN+rVV10": 204.8, "r²SCAN": 208.6, "PBEsol": 173.3, "LDA": 94.2, "one-shot HSE06": 230.2}], "agreement": {"margin": 3.0, "all methods": {"on_each_member's_sign": {"agree": 2, "disagree": 0}, "on_each_pair's_order": {"agree": 1, "disagree": 0}}, "r²SCAN against r²SCAN+rVV10": {"on_each_member's_sign": {"agree": 2, "disagree": 0}, "on_each_pair's_order": {"agree": 1, "disagree": 0}, "mean_difference": -18.0, "mean_absolute_difference_as_percent_of_the_mean_size": 6.6, "mean_absolute_difference_in_changes_between_members_as_percent_of_their_mean_size": 17.3}, "PBEsol against r²SCAN+rVV10": {"on_each_member's_sign": {"agree": 2, "disagree": 0}, "on_each_pair's_order": {"agree": 1, "disagree": 0}, "mean_difference": -49.7, "mean_absolute_difference_as_percent_of_the_mean_size": 15.0, "mean_absolute_difference_in_changes_between_members_as_percent_of_their_mean_size": 14.5}, "LDA against r²SCAN+rVV10": {"on_each_member's_sign": {"agree": 2, "disagree": 0}, "on_each_pair's_order": {"agree": 1, "disagree": 0}, "mean_difference": -83.6, "mean_absolute_difference_as_percent_of_the_mean_size": 25.3, "mean_absolute_difference_in_changes_between_members_as_percent_of_their_mean_size": 21.4}, "one-shot HSE06 against r²SCAN+rVV10": {"on_each_member's_sign": {"agree": 2, "disagree": 0}, "on_each_pair's_order": {"agree": 1, "disagree": 0}, "mean_difference": -16.2, "mean_absolute_difference_as_percent_of_the_mean_size": 12.6, "mean_absolute_difference_in_changes_between_members_as_percent_of_their_mean_size": 33.0}}}, {"quantity": "the energy of the change from the bare film, against free NH3 at 0 K, in eV for each (NH3 taken up)", "methods_and_checks": ["Single points, in VASP unless another code is named, on r²SCAN+rVV10 structures that the learned potential PET-MAD searched, at 0 K with static nuclei. One-shot HSE06 is HSE06's energy and levels on r²SCAN+rVV10's orbitals, without self-consistency. r²SCAN+rVV10's adsorption energies of water, with no vibrations, against 10 heats measured on oxides' powders: 39% off on average (our mark is 25%), and 10 are too large in size; the changes between them are 59% off (mark 50%), and 26 of 33 go the right way. This missed our marks. r²SCAN+rVV10's adsorption energies of water and ammonia, with no vibrations, against 6 from thermal desorption off single faces of TiO2 and MgO: 24% off on average (our mark is 25%), and 5 are too large in size; the changes between them are 40% off (mark 50%), and 6 of 6 go the right way. This met our marks. r²SCAN+rVV10's surface energies with water, against 7 measured on powders: 62% off on average (our mark is 25%), and 0 are too large in size; the changes between them are 92% off (mark 50%), and 13 of 17 go the right way. This missed our marks. A search with twice the effort, from another seed, found a lower form, by over 0.02 J/m², in 3 of 34 films with an ending or moved ions that keep their phase. The largest gain was 0.09 J/m², or 8% of their mean surface energy. The records give the forms so found, but a film with no such start may have missed as much."], "members": [{"member": "n = 1", "note": "A film that we count as having left this phase is 0.28 J/m² lower in r²SCAN+rVV10. Its faces have over 11 μC/cm² of uncancelled charge. Any faces with which it leaves its phase are passed over, so its faces needn't be those that it has at other thicknesses. The bare film that its change counts from is only metastable, 0.35 J/m² over one that has left the phase, in r²SCAN+rVV10.", "r²SCAN+rVV10": -1.416, "r²SCAN": -1.26, "PBEsol": -1.196, "LDA": -1.539, "one-shot HSE06": -1.163}, {"member": "n = 3", "note": "A film that we count as having left this phase is 0.04 J/m² lower in r²SCAN+rVV10. Its faces have over 11 μC/cm² of uncancelled charge. The bare film that its change counts from is only metastable, 0.35 J/m² over one that has left the phase, in r²SCAN+rVV10. Some of its molecules are on no cation, and its levels depend on how those are turned, so they aren't compared.", "r²SCAN+rVV10": -1.144, "r²SCAN": -0.975, "PBEsol": -0.973, "LDA": -1.329, "one-shot HSE06": -0.838}], "agreement": {"margin": 0.03, "all methods": {"on_each_member's_sign": {"agree": 2, "disagree": 0}, "on_each_pair's_order": {"agree": 1, "disagree": 0}}, "r²SCAN against r²SCAN+rVV10": {"on_each_member's_sign": {"agree": 2, "disagree": 0}, "on_each_pair's_order": {"agree": 1, "disagree": 0}, "mean_difference": 0.162, "mean_absolute_difference_as_percent_of_the_mean_size": 12.7, "mean_absolute_difference_in_changes_between_members_as_percent_of_their_mean_size": 4.8}, "PBEsol against r²SCAN+rVV10": {"on_each_member's_sign": {"agree": 2, "disagree": 0}, "on_each_pair's_order": {"agree": 1, "disagree": 0}, "mean_difference": 0.195, "mean_absolute_difference_as_percent_of_the_mean_size": 15.3, "mean_absolute_difference_in_changes_between_members_as_percent_of_their_mean_size": 18.0}, "LDA against r²SCAN+rVV10": {"on_each_member's_sign": {"agree": 2, "disagree": 0}, "on_each_pair's_order": {"agree": 1, "disagree": 0}, "mean_difference": -0.154, "mean_absolute_difference_as_percent_of_the_mean_size": 12.0, "mean_absolute_difference_in_changes_between_members_as_percent_of_their_mean_size": 22.8}, "one-shot HSE06 against r²SCAN+rVV10": {"on_each_member's_sign": {"agree": 2, "disagree": 0}, "on_each_pair's_order": {"agree": 1, "disagree": 0}, "mean_difference": 0.279, "mean_absolute_difference_as_percent_of_the_mean_size": 21.8, "mean_absolute_difference_in_changes_between_members_as_percent_of_their_mean_size": 19.5}}}, {"quantity": "the polar shift in the film's middle, as a percentage of the crystal's", "methods_and_checks": ["Single points, in VASP unless another code is named, on r²SCAN+rVV10 structures that the learned potential PET-MAD searched, at 0 K with static nuclei. One-shot HSE06 is HSE06's energy and levels on r²SCAN+rVV10's orbitals, without self-consistency. It hasn't been checked against measurements. A search with twice the effort, from another seed, found a lower form, by over 0.02 J/m², in 3 of 34 films with an ending or moved ions that keep their phase. The largest gain was 0.09 J/m², or 8% of their mean surface energy. The records give the forms so found, but a film with no such start may have missed as much. With hydrogen on the faces, the levels depend on which of several nearly tied arrangements is lowest. In 33 of our first 94 watered films with several forms, those within 0.1 eV of each other differed by over 0.5 eV in the vacuum's step, and by up to 1.9 eV, or 30% of an ionisation energy."], "members": [{"member": "n = 1", "note": "A film that we count as having left this phase is 0.28 J/m² lower in r²SCAN+rVV10. Its faces have over 11 μC/cm² of uncancelled charge. Any faces with which it leaves its phase are passed over, so its faces needn't be those that it has at other thicknesses. The bare film that its change counts from is only metastable, 0.35 J/m² over one that has left the phase, in r²SCAN+rVV10.", "r²SCAN+rVV10": 62.0}, {"member": "n = 3", "note": "A film that we count as having left this phase is 0.04 J/m² lower in r²SCAN+rVV10. Its faces have over 11 μC/cm² of uncancelled charge. The bare film that its change counts from is only metastable, 0.35 J/m² over one that has left the phase, in r²SCAN+rVV10. Some of its molecules are on no cation, and its levels depend on how those are turned, so they aren't compared.", "r²SCAN+rVV10": 63.0}]}]}